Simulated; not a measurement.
{"formula": "LaPtGe", "space_group": "I4_1md", "property": "surface energy and work function", "of": {"face": "(1 1 2)", "terminations": ["Pt, with La at 0.48 Å beneath it as cut", "Ge, with La at 0.45 Å beneath it as cut"]}, "method": {"name": "r²SCAN on a slab", "program": "dft", "known_error": "In our r²SCAN tests, work functions were 0.2 eV too low on average and up to 0.7 (37 faces of 16 crystals), and five elements' mean surface energies within 21% of measurement; compounds' are untested."}, "notes": ["The surface stress is rough: in our test on one face of a metal, it went from 0.8 to 1.9 N/m with the mesh and the thickness.", "The cut breaks 12.2 La–Ge (3.27 to 3.33 Å), 12.2 La–Pt (3.28 to 3.29 Å) and 4.1 Pt–Ge (2.49 Å) bonds per nm², for the two new faces together.", "The slab's two sides differ, so its energy and stress are their means, and any pair of numbers is in the order of the terminations.", "The slab is bare and stoichiometric. A learned potential (PET-OMat) chose its cut and starting positions, from which r²SCAN relaxed it, with its middle held. A reconstruction may have been missed, and no other thickness was tried.", "The values leave out spin–orbit coupling."], "structure": {"cell": {"a": 4.289, "c": 15.044}, "sites": [["La", "4a", 0, 0, 0], ["Pt", "4a", 0, 0, 0.4146], ["Ge", "4a", 0, 0, 0.5808]], "relaxed_in": "r²SCAN", "starting_structure": "a calculated one from the Materials Project", "slab": {"atoms": 30, "thickness_A": 14.1, "surface_cell": {"a": 6.07, "b": 8.11, "gamma": 90.0}}}, "values": {"mean_surface_energy_J_per_m2": 1.01, "work_function_eV": [3.57, 3.8], "mean_tensile_surface_stress_averaged_over_directions_N_per_m": 1.0, "outer_atoms_move_out_from_slab_middle_A": [{"Pt": -0.43}, {"Ge": -0.1}]}, "ground_state": {"method": "r²SCAN", "program": "dft", "energy_above_hull_meV_per_atom": 0, "magnetic_order": "none"}, "run_times": {"this_property": ["The learned potential PET-OMat, first guess at the structure, which DFT may not use (6 atoms): 8 s on 4 vCPUs (AMD EPYC).", "The learned potential PET-OMat, screening and relaxations of candidate slabs, 3 runs (at most 112 atoms): from 35 s (1 face) to 1.7 min (12 faces) on 16 vCPUs, summing to 3.1 min.", "r²SCAN relaxation in a fixed cell, 5 runs (cell with vacuum): from 15 s (12 atoms, 81 k-points, 4 steps) to 5.5 min (48 atoms, 25 k-points, 6 steps) on 16 vCPUs (AMD EPYC), summing to 10 min.", "r²SCAN single point, 7 runs: from 20 s (12 atoms, 169 k-points, cell with vacuum) to 4.4 min (48 atoms, 49 k-points, cell with vacuum) on 16 vCPUs (AMD EPYC), summing to 11 min.", "r²SCAN single point, 3 runs (6 atoms): from 94 s (1,521 k-points) to 2.9 min (1,512 k-points) on 4 vCPUs (AMD EPYC), summing to 7.2 min.", "Together these used 7.0 vCPU-hours.", "These runs were for 5 cuts of its faces together."]}}